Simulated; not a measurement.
{"formula": "Rh2VGe", "space_group": "Pmmn", "property": "relaxed structure and formation energy", "method": {"name": "r²SCAN", "program": "dft", "known_error": "On magnetic metals in our tests, it missed measured formation enthalpies by 0.08 eV per atom and volumes by 2% on average. Its competing phases and elements may have used any of our builds. Put on one zero, their energies agreed within 0.13 meV per atom in nine of ten, but about one magnetic run in fifty ended in another state."}, "notes": ["A learned potential took the relaxation's first steps, and DFT finished it. No distortion of lower symmetry was looked for, except any that an order of spins or orbitals brings, so the crystal may be unstable against one.", "The hull is built from a list of measured and predicted phases of these elements, in the same method. Most of those were relaxed by a learned potential and then loosely by DFT, which in a few left the potential's cell as it was.", "In our tests the cohesive energies of 22 transition metals missed by 0.4 eV per atom on average, and a compound carries its elements' errors in proportion.", "The states at the Fermi level are averaged over about 0.1 eV.", "The formation energy is relative to fcc Rh, bcc V and diamond Ge.", "r²SCAN can give a metal moments that are too large, or that the real one lacks, and can choose the wrong order."], "values": {"formation_energy_eV_per_atom": -0.478, "energy_above_hull_meV_per_atom": 57, "cohesive_energy_eV_per_atom": 5.34, "band_gap_eV": 0.0, "states_at_fermi_level_per_eV_per_atom": 0.66, "unenhanced_sommerfeld_coefficient_mJ_per_K2_per_mol_of_atoms": 1.54, "density_g_per_cm3": 9.98, "volume_Å3_per_atom": 13.69, "magnetic_order": "antiferromagnetic", "kind_of_order_is_decided_in_this_method": true, "net_moment_μB_per_formula_unit": 0.0, "dimensions_of_bonding": 3, "is_polar": false, "nearest_neighbours_Å": {"Rh–V": 2.59, "Rh–Ge": 2.64}, "neighbours": {"Rh": "4 V (1 at 2.59, 2 at 2.67 and 1 at 2.70 Å), 4 Ge (1 at 2.64 and 3 at 2.65 Å) and 4 Rh (2 at 2.73 and 2 at 2.81 Å) [anticuboctahedron]", "V": "8 Rh (2 at 2.59, 4 at 2.67 and 2 at 2.70 Å) and 4 Ge (2 at 2.73 and 2 at 2.77 Å) [anticuboctahedron]", "Ge": "8 Rh (2 at 2.64 and 6 at 2.65 Å) and 4 V (2 at 2.73 and 2 at 2.77 Å) [anticuboctahedron]"}, "shortest_distances_of_other_pairs_Å": {"V–V": 3.86, "Ge–Ge": 3.92}, "lowest_mixture_of_other_formulas": [{"formula": "V5Rh6Ge", "space_group": "Immm", "share_of_atoms": 0.6, "formation_energy_eV_per_atom": -0.492, "structure_is_from": "Alexandria"}, {"formula": "RhGe", "space_group": "Pnma", "share_of_atoms": 0.4, "formation_energy_eV_per_atom": -0.558, "structure_is_from": "the Materials Project"}], "energy_above_that_mixture_meV_per_atom": 41}, "structure": {"origin_choice": 2, "cell": {"a": 4.424, "b": 5.458, "c": 4.537}, "sites": [["Rh", "4e", 0.25, 0.4997, 0.1905], ["V", "2a", 0.25, 0.25, 0.6766], ["Ge", "2b", 0.25, 0.75, 0.6917]], "relaxed_in": "r²SCAN", "before_relaxation": {"source": "a calculated one from the Alexandria database", "space_group": "Pmmn", "origin_choice": 2, "cell": {"a": 4.459, "b": 5.478, "c": 4.584}, "sites": [["Rh", "4e", 0.25, 0.5006, 0.191], ["V", "2a", 0.25, 0.25, 0.6759], ["Ge", "2b", 0.25, 0.75, 0.6921]]}}, "notes_on_the_results": {"notes": ["The crystal lies 57 meV per atom above another structure of this formula, one built by analogy in space group I4/mmm. That structure has a formation energy of −0.535 eV per atom and 13.6 Å³ per atom, and is listed with 4 atoms in its primitive cell. On its own mesh of k-points, that structure's gap is zero in r²SCAN."]}, "run_times": {"relaxation_and_ground_state": ["The learned potential PET-OMat, first guess at the structure, which DFT may not use (8 atoms): 10 s on 4 vCPUs (AMD EPYC).", "r²SCAN single point, 9 runs (8 atoms): from 13 s (96 k-points, spin-polarised) to 47 s (420 k-points, spin-polarised, light settings) on 4 vCPUs (Intel Xeon), summing to 4.5 min.", "r²SCAN single point, 12 runs (spin-polarised): from 15 s (16 atoms, 210 k-points, light settings) to 61 s (8 atoms, 768 k-points) on 16 vCPUs, summing to 6.2 min.", "r²SCAN relaxation, 2 runs (spin-polarised, 5 steps): 26 s (8 atoms, 360 k-points) and 29 s (16 atoms, 6×6×6 k-mesh) on 16 vCPUs (Intel Xeon).", "r²SCAN single point with band energies (16 atoms, 432 k-points, bands at 303 k-points, spin-polarised): 88 s on 16 vCPUs (Intel Xeon).", "Together these used 2.6 vCPU-hours."]}}